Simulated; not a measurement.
{"formula": "Ti6Si2B", "space_group": "P-62m", "property": "surface energy and work function", "of": {"face": "(0 0 0 1)", "terminations": ["Ti3B, with Ti3Si2 at 1.65 Å beneath it as cut", "Ti3Si2, with Ti3B at 1.65 Å beneath it as cut"]}, "method": {"name": "r²SCAN on a slab", "program": "dft", "known_error": "In our r²SCAN tests, work functions were 0.2 eV too low on average and up to 0.7 (37 faces of 16 crystals), and five elements' mean surface energies within 21% of measurement; compounds' are untested."}, "notes": ["The surface stress is rough: in our test on one face of a metal, it went from 0.8 to 1.9 N/m with the mesh and the thickness.", "The cut breaks 37.8 Ti–Ti (2.88 to 3.31 Å), 15.1 Ti–Si (2.65 Å) and 7.6 Ti–B (2.31 Å) bonds per nm², for the two new faces together.", "The slab's two sides differ, so its energy and stress are their means, and any pair of numbers is in the order of the terminations.", "The slab is bare and stoichiometric. A learned potential (PET-OMat) chose its cut and starting positions, from which r²SCAN relaxed it, with its middle held. A reconstruction may have been missed, and no other thickness was tried."], "values": {"mean_surface_energy_J_per_m2": 2.53, "work_function_eV": [2.98, 3.98], "mean_tensile_surface_stress_averaged_over_directions_N_per_m": 2.4, "outer_atoms_move_out_from_slab_middle_A": [{"Ti": -0.14, "B": -0.14}, {"Ti": 0.04, "Si": -0.04}]}, "structure": {"cell": {"a": 6.771, "c": 3.305}, "sites": [["Ti", "3f", 0.2386, 0, 0], ["Ti", "3g", 0.5998, 0, 0.5], ["Si", "2c", "1/3", "2/3", 0], ["B", "1b", 0, 0, 0.5]], "relaxed_in": "r²SCAN", "starting_structure": "a measured one from the Crystallography Open Database", "slab": {"atoms": 36, "thickness_A": 13.2, "surface_cell": {"a": 6.77, "b": 6.77, "gamma": 120.0}}}, "ground_state": {"method": "r²SCAN", "program": "dft", "energy_above_hull_meV_per_atom": 0, "magnetic_order": "none"}, "run_times": {"this_property": ["The learned potential PET-OMat, first guess at the structure, which DFT may not use (9 atoms): 9 s on 4 vCPUs (AMD EPYC).", "The learned potential PET-OMat, screening and relaxations of candidate slabs, 3 runs (at most 112 atoms): from 41 s (1 face) to 3.8 min (9 faces) on 16 vCPUs (AMD EPYC), summing to 5.6 min.", "r²SCAN relaxation in a fixed cell, 3 runs (cell with vacuum): from 45 s (36 atoms, 36 k-points, 6 steps) to 59 s (27 atoms, 66 k-points, 5 steps) on 16 vCPUs (AMD EPYC), summing to 2.7 min.", "r²SCAN single point, 3 runs (cell with vacuum): from 31 s (36 atoms, 64 k-points) to 59 s (27 atoms, 136 k-points) on 16 vCPUs (AMD EPYC), summing to 2.3 min.", "r²SCAN single point, 3 runs (9 atoms): from 23 s (1,280 k-points) to 84 s (1,632 k-points) on 4 vCPUs (AMD EPYC), summing to 2.8 min.", "Together these used 3.0 vCPU-hours.", "These runs were for 3 cuts of its faces together."]}}